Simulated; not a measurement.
{"formula": "Mn2PaSe6", "space_group": "C2/m", "property": "magnetic ground state among collinear orders", "method": {"name": "r²SCAN+rVV10", "program": "dft", "known_error": "On metals of V to Ni other than oxides and halides in our tests, it told rightly whether a magnet has a net moment or is an antiferromagnet in 82 of 96, made strong magnets' net moments 14% too large on average, and gave moments to 13 of 22 that have no magnetic order. Its competing phases and elements may have used any of our builds. Put on one zero, their energies agreed within 0.13 meV per atom in nine of ten, but about one magnetic run in fifty ended in another state."}, "notes": ["The moments are spins alone, and a site's is that within a sphere whose radius is about 0.4 of its atom's shortest bond.", "A label such as Se1 counts that element's sites, in the structure's order.", "The values with spin–orbit coupling rest on a further run, with no atom moved and the spins started along c. All the others leave it out.", "The polarisation is averaged over about 0.1 eV.", "Few compounds of Pa have been made, so a missing competing phase is likelier than usual.", "Without a U, r²SCAN+rVV10 can turn an insulating sulfide or selenide with moments into a metal, as r²SCAN did GaV₄S₈ in our tests, though most such metals had no gap in HSE06 either.", "r²SCAN+rVV10 can give a metal moments that are too large, or that the real one lacks, and can choose the wrong order."], "caution": "Some of these results are doubtful; see the notes after them.", "structure": {"cell": {"a": 13.682, "b": 3.828, "c": 8.718, "beta": 105.88}, "sites": [["Mn", "4i", 0.3297, 0, 0.6619], ["Pa", "2a", 0, 0, 0], ["Se", "4i", 0.147, 0, 0.519], ["Se", "4i", 0.2031, 0, 0.1545], ["Se", "4i", 0.476, 0, 0.2184]], "relaxed_in": "r²SCAN+rVV10", "starting_structure": "a calculated one from the Alexandria database"}, "values": {"magnetic_order": "ferromagnetic", "kind_of_order_is_decided_in_this_method": true, "net_moment_μB_per_formula_unit": 7.0, "magnetisation_T": 0.37, "site_moments_μB": {"Mn": 3.62, "Pa": 0.19, "Se1": -0.21, "Se2": -0.09, "Se3": -0.05}, "spin_polarisation_at_fermi_level_percent": 100, "whole_band_gap_of_the_insulating_spin_eV": 1.15, "with_spin_orbit": {"sizes_of_spin_moments_μB": {"Mn": 3.62, "Pa": 0.17, "Se": {"from": 0.05, "to": 0.2}}, "net_spin_moment_μB_per_formula_unit": 7.0}, "without_it_on_the_same_k_points": {"sizes_of_spin_moments_μB": {"Mn": 3.62, "Pa": 0.19, "Se": {"from": 0.05, "to": 0.21}}, "net_spin_moment_μB_per_formula_unit": 7.0}, "list_of_orders": [{"order": "parallel spins", "energy_meV_per_magnetic_atom": 0}, {"order": "spins opposed in none of the Mn–Mn pairs at 3.61 Å, half at 6.08 Å and none at 6.44 Å", "energy_meV_per_magnetic_atom": 17.7}, {"order": "spins opposed in none of the Mn–Mn pairs at 3.61 Å, all at 6.08 Å and all at 6.44 Å", "energy_meV_per_magnetic_atom": 30}, {"order": "spins opposed in all of the Mn–Mn pairs at 3.61 Å, all at 6.08 Å and none at 6.44 Å", "energy_meV_per_magnetic_atom": 30}]}, "ground_state": {"method": "r²SCAN+rVV10", "program": "dft", "energy_above_hull_meV_per_atom": 85}, "notes_on_the_results": {"notes": ["By their coarse meshes of k-points, the list's energies can be several meV off.", "This is the lowest state found from 18 collinear starts. The list's distances and energies, per Mn, are from rougher runs with fewer k-points, on the structure relaxed from parallel spins. With the two compared states relaxed and with the full k-points, the best other state of short period (spins opposed in all of the pairs at 3.61 Å, all at 6.08 Å and none at 6.44 Å) lies 15.9 meV per Mn higher. An order that turns over less often, as with two layers up and two down, or unevenly, as with one spin in four, lies closer to parallel spins, at +12.3 meV per Mn with the full k-points, but isn't counted as the best other state. The list leaves out further states, from +35 up.", "The best other state, which lay at +30 meV per Mn in the rougher runs, has relaxed into a structure that differs from the ground state's by a strain of up to 1.7% and shifts of up to 0.07 Å. A start with parallel spins that is relaxed from there reaches no clearly lower form.", "It is a half-metal, with its gap in the minority spin."]}}